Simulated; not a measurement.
{"series": "Core levels after adsorption of the hydrides of group 15 on hydroxylated monoclinic HfO₂(-111), with 2.3 terminal OH and 2.3 bridging OH per nm²", "what_changes": "the element", "about": "These values are gathered from the members' own records, and the series may have further members that aren't given here. A pair of members is compared in the methods that have both. The methods disagree on it if two put it in opposite orders, each by more than any stated margin, and it's otherwise too close to tell if one is within that margin. Signs are counted likewise. A percentage is null where the mean size is within the margin. Agreement between methods doesn't show that they're right.", "quantities": [{"quantity": "shift of the named atom's line from the free molecule's, in eV", "methods_and_checks": ["Plane-wave PAW DFT in VASP 6.6.1, as the difference of total energies with and without a core hole, corrected on a surface for the hole's periodic images. Each functional takes the same structure, which r²SCAN+rVV10 in our DFT code relaxed, mostly from a learned potential's proposal. Each element's binding energies are tied to one measured line, so the functionals' agreement on their size shows little, and it's their changes between members that test them. The runs have a frozen core, and on our test molecules r²SCAN's 2p shifts of Al, Si, P and S were on average 6 to 7% larger than all-electron PySCF's, by up to 0.6 eV, and some metals' were off by as large a share or more. A small shift whose initial- and final-state parts nearly cancel can be off by a larger one. A member with unlike atoms of an element gives the sort that its note names. Unless the quantity names an element, that atom can be of another element from one member to the next, as the one that binds comes first. Outside metals each face has its own zero, its vacuum level, so a change of binding energy between faces includes that of their potentials, and spectra wouldn't show it as it stands. Members can differ in their site and coverage, and their own records have the known errors."], "members": [{"member": "NH3", "note": "1s of N in NH3, bonded to 3 H, and to Hf of the surface; counted from free NH3's N bonded to 3 H; its sort is unchecked against measurements", "r²SCAN": -0.45, "HSE06": -0.4, "PBEsol": -0.53}, {"member": "PH3", "note": "2p3/2 of P in PH3, bonded to 3 H, and to Hf of the surface; counted from free PH3's P bonded to 3 H; its sort is unchecked against measurements", "r²SCAN": -0.66, "HSE06": -0.61, "PBEsol": -0.75}, {"member": "AsH3", "note": "3d5/2 of As in AsH3, bonded to 3 H, and to Hf of the surface; counted from free AsH3's As bonded to 3 H; its sort is unchecked against measurements", "r²SCAN": -0.8, "HSE06": -0.74, "PBEsol": -0.88}], "agreement": {"margin": 0.1, "all methods": {"on_each_member's_sign": {"agree": 3, "disagree": 0}, "on_each_pair's_order": {"agree": 3, "disagree": 0}}, "HSE06 against r²SCAN": {"on_each_member's_sign": {"agree": 3, "disagree": 0}, "on_each_pair's_order": {"agree": 3, "disagree": 0}, "mean_difference": 0.0533, "mean_absolute_difference_as_percent_of_the_mean_size": 8.4, "mean_absolute_difference_in_changes_between_members_as_percent_of_their_mean_size": 2.9}, "PBEsol against r²SCAN": {"on_each_member's_sign": {"agree": 3, "disagree": 0}, "on_each_pair's_order": {"agree": 3, "disagree": 0}, "mean_difference": -0.0833, "mean_absolute_difference_as_percent_of_the_mean_size": 13.1, "mean_absolute_difference_in_changes_between_members_as_percent_of_their_mean_size": 2.9}}}, {"quantity": "shift from the substrate's own line, of a surface atom that the species has changed, in eV", "methods_and_checks": ["Plane-wave PAW DFT in VASP 6.6.1, as the difference of total energies with and without a core hole, corrected on a surface for the hole's periodic images. Each functional takes the same structure, which r²SCAN+rVV10 in our DFT code relaxed, mostly from a learned potential's proposal. Each element's binding energies are tied to one measured line, so the functionals' agreement on their size shows little, and it's their changes between members that test them. The runs have a frozen core, and on our test molecules r²SCAN's 2p shifts of Al, Si, P and S were on average 6 to 7% larger than all-electron PySCF's, by up to 0.6 eV, and some metals' were off by as large a share or more. A small shift whose initial- and final-state parts nearly cancel can be off by a larger one. A member with unlike atoms of an element gives the sort that its note names. Unless the quantity names an element, that atom can be of another element from one member to the next, as the one that binds comes first. Outside metals each face has its own zero, its vacuum level, so a change of binding energy between faces includes that of their potentials, and spectra wouldn't show it as it stands. Members can differ in their site and coverage, and their own records have the known errors."], "members": [{"member": "NH3", "note": "4f7/2 of surface Hf bonded to 6 O, and to N of the species; its sort is unchecked against measurements", "r²SCAN": 0.13, "HSE06": 0.13, "PBEsol": 0.12}, {"member": "PH3", "note": "4f7/2 of surface Hf bonded to 6 O, and to P of the species; its sort is unchecked against measurements", "r²SCAN": 0.09, "HSE06": 0.09, "PBEsol": 0.09}, {"member": "AsH3", "note": "4f7/2 of surface Hf bonded to 6 O, and to As of the species; its sort is unchecked against measurements", "r²SCAN": 0.1, "HSE06": 0.1, "PBEsol": 0.1}], "agreement": {"margin": 0.1, "all methods": {"on_each_member's_sign": {"agree": 1, "disagree": 0, "too_close_to_tell": 2}, "on_each_pair's_order": {"agree": 0, "disagree": 0, "too_close_to_tell": 3}}, "HSE06 against r²SCAN": {"on_each_member's_sign": {"agree": 1, "disagree": 0, "too_close_to_tell": 2}, "on_each_pair's_order": {"agree": 0, "disagree": 0, "too_close_to_tell": 3}, "mean_difference": 0.0, "mean_absolute_difference_as_percent_of_the_mean_size": 0.0, "mean_absolute_difference_in_changes_between_members_as_percent_of_their_mean_size": null}, "PBEsol against r²SCAN": {"on_each_member's_sign": {"agree": 1, "disagree": 0, "too_close_to_tell": 2}, "on_each_pair's_order": {"agree": 0, "disagree": 0, "too_close_to_tell": 3}, "mean_difference": -0.00333, "mean_absolute_difference_as_percent_of_the_mean_size": 3.1, "mean_absolute_difference_in_changes_between_members_as_percent_of_their_mean_size": null}}}]}